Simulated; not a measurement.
{"formula": "Yb2Pd3Ga9", "space_group": "C2/c", "property": "electric field gradients and quadrupole couplings", "method": {"name": "r²SCAN", "program": "our DFT code", "known_error": "In our tests on 74 crystals, 83 quadrupole couplings of various elements lay typically 10% from the measured ones, and within 25% four times in five, though small ones can be far off."}, "notes": ["The gradients are for atoms at rest. Vzz is the tensor's principal value of largest size. A coupling is the size of eQVzz/h, for the isotope's tabulated quadrupole moment Q (Stone, IAEA, INDC(NDS)-0833, 2021). A site's number counts its element's sites in the structure's order.", "Spin–orbit coupling is left out, which can move the gradients at and beside Yb. In our tests it moved some heavy elements' by next to nothing, and Bi's in Bi₂Se₃ by over half.", "The remaining notes are on the crystal's structure and ground state.", "r²SCAN binds trivalent Yb too weakly, by about 0.6 eV for each Yb atom beyond its usual error, and divalent YbCl₂ by 0.4, in our tests against measurement. It also puts Yb's filled 4f levels too high, which narrows the gap of a compound of divalent Yb or closes it."], "caution": "Some of these results are doubtful; see the notes after them.", "structure": {"cell": {"a": 13.136, "b": 7.565, "c": 10.467, "beta": 114.79}, "sites": [["Yb", "8f", 0.1673, 0.0836, 0.2506], ["Pd", "4c", 0.25, 0.25, 0], ["Pd", "8f", 0.0839, 0.2475, 0.5], ["Ga", "4e", 0, 0.3762, 0.25], ["Ga", "8f", 0.0571, 0.0819, 0.9206], ["Ga", "8f", 0.1032, 0.3142, 0.7491], ["Ga", "8f", 0.1092, 0.4153, 0.0746], ["Ga", "8f", 0.224, 0.4158, 0.4195]], "relaxed_in": "r²SCAN", "starting_structure": "a measured one from the Crystallography Open Database"}, "values": {"sites": {"Yb": {"Vzz_1e21_V_per_m2": null}, "Pd1": {"Vzz_1e21_V_per_m2": 1.75, "asymmetry": 0.26, "isotope": "105Pd", "quadrupole_coupling_size_MHz": 27.9, "highest_NQR_line_MHz": 8.25}, "Pd2": {"Vzz_1e21_V_per_m2": 1.22, "asymmetry": 0.64, "isotope": "105Pd", "quadrupole_coupling_size_MHz": 19.5, "highest_NQR_line_MHz": 5.47}, "Ga1": {"Vzz_1e21_V_per_m2": 3.59, "asymmetry": 0.55, "Vzz_axis": "along a", "isotope": "69Ga", "quadrupole_coupling_size_MHz": 14.8, "highest_NQR_line_MHz": 7.78}, "Ga2": {"Vzz_1e21_V_per_m2": 4.71, "asymmetry": 0.04, "Vzz_axis": "at 64° to its shortest bond (to Pd)", "isotope": "69Ga", "quadrupole_coupling_size_MHz": 19.5, "highest_NQR_line_MHz": 9.74}, "Ga3": {"Vzz_1e21_V_per_m2": 3.78, "asymmetry": 0.63, "Vzz_axis": "at 89° to its shortest bond (to Pd)", "isotope": "69Ga", "quadrupole_coupling_size_MHz": 15.6, "highest_NQR_line_MHz": 8.32}, "Ga4": {"Vzz_1e21_V_per_m2": 7.69, "asymmetry": 0.09, "Vzz_axis": "at 69° to its shortest bond (to Pd)", "isotope": "69Ga", "quadrupole_coupling_size_MHz": 31.8, "highest_NQR_line_MHz": 15.9}, "Ga5": {"Vzz_1e21_V_per_m2": 3.94, "asymmetry": 0.07, "Vzz_axis": "at 61° to its shortest bond (to Pd)", "isotope": "69Ga", "quadrupole_coupling_size_MHz": 16.3, "highest_NQR_line_MHz": 8.16}}}, "ground_state": {"method": "r²SCAN", "program": "our DFT code", "energy_above_hull_meV_per_atom": 0, "magnetic_order": "none"}, "notes_on_the_results": {"notes": ["In 10²¹ V/m², Vzz comes out as +1.42 (asymmetry 0.77) at Yb. That isn't given as a value, since the f shell may be partly filled, and this calculation can't be relied on for which of its orbitals are filled.", "By Löwdin's projections, Ga2's p orbital along the axis of Vzz holds 0.63 electrons, and the two across it 0.73 each on average; Ga4's p orbital along the axis of Vzz holds 0.55 electrons, and the two across it 0.74 each on average; Ga5's p orbital along the axis of Vzz holds 0.64 electrons, and the two across it 0.73 each on average. These counts move charge from anions to cations, so they compare only between sites with like neighbours, and to about 0.03 electron. In our tests an imbalance of under 0.2 electron followed the gradient poorly.", "The gradient at Pd1 and Pd2 is what is left of large parts that cancel. In our repeats of gradients over 0.3 × 10²¹ V/m² that passed our other checks, our DFT code's and VASP's sizes differed by over a quarter at 3 of 36 sites of Pd and 12 of 55 of Pt.", "At Pd1 and Pd2, a coarser mesh of k-points may change the gradient by up to a quarter, or by 0.04 × 10²¹ V/m² where it is small.", "The remaining notes are on the crystal's structure and ground state.", "Spin–orbit coupling takes the ground state's density of states at the Fermi level from 0.19 to 0.74 per eV per atom. So large a change may come from a sharp peak, and is then unreliable."]}, "run_times": {"this_property": ["Our DFT code, r²SCAN single point with electric field gradients, 2 runs (28 atoms): 39 s (240 k-points) and 82 s (144 k-points) on 16 vCPUs.", "Our DFT code, r²SCAN single point (28 atoms, 200 k-points): 48 s on 16 vCPUs (AMD EPYC).", "Together these used 45 vCPU-minutes."]}}